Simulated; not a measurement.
{"formula": "Zr6VSb2", "space_group": "P-62m", "property": "electric field gradients and quadrupole couplings", "method": {"name": "r²SCAN", "program": "dft", "known_error": "In our tests on 74 crystals, none a known magnet or with a U, 83 quadrupole couplings lay typically 10% from the measured ones, but small ones can be far off, and in four salts with nearly degenerate d orbitals Fe's Mössbauer splittings were mostly 1.6 to 3 times too large."}, "notes": ["The gradients are for atoms at rest. Vzz is the tensor's principal value of largest size. A coupling is the size of eQVzz/h, for the isotope's tabulated quadrupole moment Q (Stone, IAEA, INDC(NDS)-0833, 2021). A site's number counts its element's sites in the structure's order.", "Spin–orbit coupling is left out, which can move the gradients at and beside Sb. In our tests it moved some heavy elements' by next to nothing, and Bi's in Bi₂Se₃ by over half.", "The remaining notes are on the crystal's structure and ground state.", "r²SCAN can give a metal moments that are too large, or that the real one lacks, and can choose the wrong order."], "caution": "Some of these results are doubtful; see the notes after them.", "structure": {"cell": {"a": 7.779, "c": 3.777}, "sites": [["Zr", "3f", 0.4016, 0, 0], ["Zr", "3g", 0.7561, 0, 0.5], ["V", "1a", 0, 0, 0], ["Sb", "2d", "1/3", "2/3", 0.5]], "relaxed_in": "r²SCAN", "starting_structure": "a calculated one from the Alexandria database"}, "values": {"sites": {"Zr1": {"Vzz_1e21_V_per_m2": -5.95, "asymmetry": 0.54, "isotope": "91Zr", "quadrupole_coupling_size_MHz": 25.3, "highest_NQR_line_MHz": 7.22}, "Zr2": {"Vzz_1e21_V_per_m2": -1.1, "asymmetry": 0.91, "isotope": "91Zr", "quadrupole_coupling_size_MHz": 4.68, "highest_NQR_line_MHz": 1.26}, "V": {"Vzz_1e21_V_per_m2": 2.27, "asymmetry": 0.2, "isotope": "51V", "quadrupole_coupling_size_MHz": 2.85, "highest_NQR_line_MHz": 0.609}, "Sb": {"Vzz_1e21_V_per_m2": 1.74, "asymmetry": 0.29, "Vzz_axis": "along c", "isotope": "121Sb", "quadrupole_coupling_size_MHz": 22.8, "highest_NQR_line_MHz": 6.74}}}, "ground_state": {"method": "r²SCAN", "program": "dft", "energy_above_hull_meV_per_atom": 18, "magnetic_order": "antiferromagnetic"}, "notes_on_the_results": {"notes": ["By Löwdin's projections, Sb's p orbital along the axis of Vzz holds 1.25 electrons, and the two across it 1.28 each on average. These counts move charge from anions to cations, so they compare only between sites with like neighbours, and to about 0.03 electron. In our tests an imbalance of under 0.2 electron followed the gradient poorly.", "At Zr1, Zr2 and V, a coarser mesh of k-points may change the gradient by up to a quarter, or by 0.04 × 10²¹ V/m² where it is small.", "The gradients are those of the magnetic state, whose order, uneven filling of the orbitals or slight distortion can give a site a gradient or an asymmetry that the structure's symmetry forbids. Where it makes a site's atoms differ, the largest is given. Vzz runs from −5.95 to −5.54 at Zr1 and from −1.10 to +0.84 at Zr2. An NQR line leaves out the hyperfine field of that order, which would split it.", "Where the asymmetry is near 1, Vzz's sign and axis say little.", "The remaining notes are on the crystal's structure and ground state.", "In its magnetic order, a distortion strains the crystal by up to 0.5% and shifts atoms by up to 0.05 Å, which is averaged out in the structure that is given."]}, "run_times": {"this_property": ["r²SCAN single point with electric field gradients, 2 runs (18 atoms, spin-polarised): 84 s (245 k-points) and 2.9 min (576 k-points) on 16 vCPUs (AMD EPYC).", "r²SCAN single point (18 atoms, 512 k-points, spin-polarised): 5.1 min on 16 vCPUs (Intel Xeon).", "Together these used 2.5 vCPU-hours."]}}